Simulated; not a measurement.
{"formula": "PbMoO3(SeO3)", "space_group": "P-1", "property": "relaxed structure and formation energy", "method": {"name": "r²SCAN", "program": "dft", "known_error": "On oxides and halides in our tests, it missed measured formation enthalpies by 0.07 eV per atom and volumes by 1% on average. Its competing phases and elements may have used any of our builds. Put on one zero, their energies agreed within 0.13 meV per atom in nine of ten, but about one magnetic run in fifty ended in another state."}, "notes": ["A learned potential took the relaxation's first steps, and DFT finished it. No distortion of lower symmetry was looked for, except any that an order of spins or orbitals brings, so the crystal may be unstable against one.", "The values with spin–orbit coupling rest on a further run, with no atom moved. All the others leave it out. In our tests on four compounds of Pb, formation energies lay 0.12 eV per atom below measured enthalpies on average without the coupling, and 0.03 below with it.", "The hull is built from a list of measured and predicted phases of these elements, in the same method. Most of those were relaxed by a learned potential and then loosely by DFT, which in a few left the potential's cell as it was.", "In our tests the cohesive energies of 22 transition metals missed by 0.4 eV per atom on average, and a compound carries its elements' errors in proportion.", "Without spin–orbit coupling, which lowers free atoms of Tl, Pb, Bi and Po, the cohesive energy is too high.", "A label such as Pb1 counts that element's sites, in the structure's order.", "The formation energy is relative to fcc Pb, bcc Mo, trigonal Se and O₂ molecules.", "Our list of phases has no other structure of this formula, so none was compared.", "The gap in r²SCAN is typically 20 to 30% too narrow, by our tests."], "values": {"formation_energy_eV_per_atom": -1.573, "energy_above_hull_meV_per_atom": 0, "cohesive_energy_eV_per_atom": 4.69, "band_gap_eV": 2.3, "gap_is_direct": false, "least_direct_gap_eV": 2.5, "density_g_per_cm3": 5.98, "volume_Å3_per_atom": 14.75, "magnetic_order": "none", "formation_energy_with_spin_orbit_eV_per_atom": -1.531, "band_gap_with_spin_orbit_eV": 2.27, "least_direct_gap_with_spin_orbit_eV": 2.46, "dimensions_of_bonding": 3, "is_polar": false, "nearest_neighbours_Å": {"Mo–O": 1.71, "Se–O": 1.71, "Pb–O": 2.43}, "neighbours": {"Pb1": "8 O at 2.54 to 2.68 Å", "Pb2": "8 O at 2.43 to 2.97 Å", "Mo1 and Mo2": "6 O at 1.71 to 2.27 Å [MoO₆ octahedron, uneven bonds, angles 78 to 103°]", "Se1 and Se2": "3 O at 1.71 to 1.73 Å [SeO₃ trigonal pyramid]", "O1, O2 and O6": "1 Se at 1.71 to 1.73 Å, 1 Mo at 2.18 to 2.25 Å (Se–O–Mo 133 to 138°) and 1 Pb at 2.54 to 2.63 Å", "O3 and O4": "1 Se at 1.71 Å and 2 Pb at 2.43 to 2.60 Å", "O5 and O10": "2 Mo at 1.87 to 2.03 Å (135 to 138° apart) and 1 Pb at 2.68 to 2.82 Å", "O7": "1 Se at 1.72 Å, 1 Mo at 2.27 Å (Se–O–Mo 129°) and 2 Pb at 2.69 and 2.97 Å", "O8, O9 and O12": "1 Mo at 1.71 to 1.73 Å and 1 Pb at 2.54 to 2.66 Å (Mo–O–Pb 142 to 152°)", "O11": "1 Mo at 1.76 Å and 2 Pb at 2.60 and 2.69 Å"}, "shortest_distances_of_other_pairs_Å": {"Mo–Mo": 3.61, "Pb–Mo": 3.81, "Pb–Pb": 3.99}, "lowest_mixture_of_other_formulas": [{"formula": "PbMo2O5(SeO3)2", "space_group": "P-1", "share_of_atoms": 0.444, "formation_energy_eV_per_atom": -1.536, "structure_is_from": "the Materials Project"}, {"formula": "PbMoO4", "space_group": "I4_1/a", "share_of_atoms": 0.333, "formation_energy_eV_per_atom": -1.974, "structure_is_from": "the Materials Project"}, {"formula": "PbSe2O5", "space_group": "P2_1/c", "share_of_atoms": 0.222, "formation_energy_eV_per_atom": -0.983, "structure_is_from": "the Materials Project"}], "energy_above_that_mixture_meV_per_atom": -14}, "measured": ["Measured at 200 K: a = 6.894 Å, b = 7.222 Å, c = 10.829 Å, α = 99.75°, β = 100.00° and γ = 90.04° (Oh et al., Dalton Transactions, 2012; COD 7018213). The relaxed volume is 1.6% larger. In the measured cell, the relaxed fractional coordinates put every atom within 0.11 Å of its measured place.", "Measured on PbMoSeO6 (triclinic): density 6.071 g/cm³ (calculated from X-ray cell).", "Measured: volume 14.53 Å³/atom (200 K, diffraction)."], "structure": {"cell": {"a": 6.907, "b": 7.248, "c": 10.938, "alpha": 99.59, "beta": 100.19, "gamma": 90.06}, "sites": [["Pb", "2i", 0.1565, 0.2069, 0.344], ["Pb", "2i", 0.2551, 0.3623, 0.0105], ["Mo", "2i", 0.3402, 0.058, 0.7043], ["Mo", "2i", 0.3357, 0.554, 0.6966], ["Se", "2i", 0.1132, 0.6908, 0.2825], ["Se", "2i", 0.2097, 0.8587, 0.9662], ["O", "2i", 0.0173, 0.1111, 0.692], ["O", "2i", 0.0246, 0.478, 0.6772], ["O", "2i", 0.0296, 0.1761, 0.1079], ["O", "2i", 0.0665, 0.6317, 0.1217], ["O", "2i", 0.2359, 0.7893, 0.676], ["O", "2i", 0.2932, 0.031, 0.8947], ["O", "2i", 0.3151, 0.6592, 0.9012], ["O", "2i", 0.3074, 0.0622, 0.5462], ["O", "2i", 0.3255, 0.4511, 0.5434], ["O", "2i", 0.3612, 0.3161, 0.7701], ["O", "2i", 0.4122, 0.3872, 0.2557], ["O", "2i", 0.415, -0.0015, 0.2595]], "relaxed_in": "r²SCAN", "before_relaxation": {"source": "a measured one from the Crystallography Open Database", "space_group": "P-1", "cell": {"a": 6.894, "b": 7.222, "c": 10.829, "alpha": 99.75, "beta": 100, "gamma": 90.04}, "sites": [["Pb", "2i", 0.1411, 0.2089, 0.3422], ["Pb", "2i", 0.2559, 0.3634, 0.0054], ["Mo", "2i", 0.3425, 0.0503, 0.7027], ["Mo", "2i", 0.3428, 0.5483, 0.6986], ["Se", "2i", 0.1108, 0.6934, 0.2864], ["Se", "2i", 0.211, 0.861, 0.9681], ["O", "2i", 0.02, 0.1049, 0.6849], ["O", "2i", 0.021, 0.4703, 0.6736], ["O", "2i", 0.0257, 0.1687, 0.1071], ["O", "2i", 0.066, 0.644, 0.1245], ["O", "2i", 0.2375, 0.7895, 0.6751], ["O", "2i", 0.2956, 0.0314, 0.8965], ["O", "2i", 0.3148, 0.6531, 0.9011], ["O", "2i", 0.319, 0.0699, 0.5459], ["O", "2i", 0.331, 0.454, 0.543], ["O", "2i", 0.3671, 0.3286, 0.7742], ["O", "2i", 0.4064, 0.3923, 0.258], ["O", "2i", 0.4157, 0.0055, 0.2574]]}}, "notes_on_the_results": {"notes": ["Through its 8 O, Pb1 shares edges with 1 Pb and 2 Mo, and corners with 4 Mo and 3 Se. Through its 8 O, Pb2 shares edges with 3 Pb and 3 Mo, and corners with 6 Se. Through its 6 O, Mo1 shares edges with 2 Pb, and corners with 2 Pb, 2 Mo (Mo–O–Mo 135 to 138°) and 2 Se. Through its 6 O, Mo2 shares edges with 3 Pb, and corners with 2 Pb, 2 Mo (Mo–O–Mo 135 to 138°) and 2 Se. Through its 3 O, Se1 shares corners with 4 Pb and 2 Mo. Through its 3 O, Se2 shares corners with 5 Pb and 2 Mo.", "The relaxed crystal is itself among the listed phases, one from the Materials Project, and the Materials Project or the COD lists a sample in its space group.", "No moments survive from a start with parallel spins.", "The band gap is indirect, from the zone-boundary point k = (0.5, 0, −0.5) to the zone-boundary point k = (0, 0.5, −0.5). The least direct gap lies at a point near k = (0, 0.4, −0.25). Here k is in the reciprocal axes of the conventional cell."]}, "run_times": {"relaxation_and_ground_state": ["The learned potential PET-MAD, first guess at the structure, which DFT may not use (36 atoms): 14 s on 4 vCPUs (AMD EPYC).", "r²SCAN single point, 2 runs (36 atoms): 8 s (18 k-points) and 16 s (24 k-points, spin-polarised) on 16 vCPUs (AMD EPYC).", "r²SCAN relaxation, 2 runs (36 atoms): 29 s (80 k-points, 2 steps) and 30 s (24 k-points, 9 steps) on 16 vCPUs (AMD EPYC).", "r²SCAN single point with band energies, 2 runs (36 atoms, 24 k-points): 35 s (bands at 74 k-points) and 38 s (bands at 107 k-points) on 16 vCPUs (AMD EPYC).", "r²SCAN+SOC single point with band energies (36 atoms, 18 k-points, bands at 14 k-points): 43 s on 16 vCPUs (AMD EPYC).", "Together these used 54 vCPU-minutes."]}}